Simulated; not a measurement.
{"formula": "Li2Ba2SbAs", "space_group": "P-6m2", "property": "effective masses", "method": {"name": "r²SCAN+rVV10 without spin–orbit coupling or phonons, as the bare bands' conductivity masses, averaged over each edge's carriers at 300 K", "program": "The DFT code and BoltzTraP2 26.3.1", "known_error": "In our tests against HSE06 with spin–orbit coupling, r²SCAN's mean masses were 8% off for the electrons of 12 semiconductors and 13% off for the holes of nine, which were mostly too light."}, "notes": ["A carrier's mass is the harmonic mean over directions.", "The distance to the next band is the least at one k-point, among the states within 0.1 eV of the edge.", "Spin–orbit coupling on its heavy atoms can change the masses markedly.", "Spin–orbit coupling splits a degenerate valence top, and can make the holes' density-of-states mass lighter.", "The remaining notes are on the crystal's structure and ground state.", "Without spin–orbit coupling, a narrow gap in r²SCAN+rVV10 of a compound of Sb, Te, Hg or Tl can be too wide as well as too narrow.", "With spin–orbit coupling a gap in r²SCAN+rVV10 is usually too narrow, so it needn't be nearer the real one than the gap without."], "structure": {"cell": {"a": 4.76, "c": 8.955}, "sites": [["Li", "1a", 0, 0, 0], ["Li", "1d", "1/3", "2/3", 0.5], ["Ba", "2i", "2/3", "1/3", 0.2402], ["Sb", "1b", 0, 0, 0.5], ["As", "1c", "1/3", "2/3", 0]], "relaxed_in": "r²SCAN+rVV10", "starting_structure": "a calculated one from the Open Quantum Materials Database"}, "values": {"electron_mass_mₑ": 0.42, "electron_masses_by_direction_mₑ": {"in the ab plane": 0.34, "along c": 0.82}, "electron_density_of_states_mass_mₑ": 1.2, "effective_density_of_conduction_states_at_300_K_per_cm3": 3.2e+19, "conduction_bottom_at": "M", "distance_to_the_next_conduction_band_eV": 0.33, "hole_mass_mₑ": 0.46, "hole_masses_by_direction_mₑ": {"in the ab plane": 0.39, "along c": 0.7}, "hole_density_of_states_mass_mₑ": 0.72, "effective_density_of_valence_states_at_300_K_per_cm3": 1.5e+19, "valence_top_at": "Γ", "distance_to_the_next_valence_band_eV": 0.0}, "ground_state": {"method": "r²SCAN+rVV10", "program": "dft", "energy_above_hull_meV_per_atom": 14, "magnetic_order": "none"}, "notes_on_the_results": {"notes": ["Two bands meet at the valence top, to within 5 meV."]}, "run_times": {"this_property": ["r²SCAN+rVV10 single point with band energies, 3 runs (6 atoms, 75 k-points): from 10 s (bands at 36 k-points) to 23 s (bands at 121 k-points) on 4 vCPUs (Intel Xeon), summing to 48 s.", "r²SCAN+rVV10 single point with band energies, 3 runs (6 atoms, 75 k-points): from 7 s (bands at 193 k-points) to 15 s (bands at 320 k-points) on 16 vCPUs (Intel Xeon), summing to 31 s.", "BoltzTraP2, band interpolation and Boltzmann transport (6 atoms, 5 bands, 416 irreducible k-points): 26 s on 4 vCPUs (AMD EPYC).", "Together these used 13 vCPU-minutes."]}}